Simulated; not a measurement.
{"material": "amorphous SiO₂/largely crystalline HfO₂ with an oxide layer of 50% Mo and 50% P", "family": "dipole layers between amorphous silica and largely crystalline hafnia", "design": {"dopant": "Mo", "codopant": "P", "share": 50}, "added_cations_1e14_per_cm2": {"Mo": 3.63, "P": 3.63}, "method": "Learned potentials made this structure. NEP89 quenched the two films, and PET-MAD relaxed them, and then, with every mass set to 25 u, melted the middle of the stack at 5000 K, held it at 3200 K for 4.5 ps, cooled it to 1400 K in 9 ps and then to 100 K, and relaxed it. r²SCAN at 500 eV (PAW, Γ point, dipole correction) then relaxed it for up to 12 steps, towards 0.12 eV/Å. Atoms tagged 0 stayed where the potentials put them, and those tagged 2 moved as one body. The undoped stacks' and crystalline oxides' values were calculated beforehand in the DFT code, with the same PAW files. A threshold shift is the vacuum step of a blank, which is the same stack with a layer of HfO₂, less this stack's. In trials with P alone, no chain of bonds joined the silica to the hafnia in 3 of 16 cells. The shift of such a cell is that of two separate faces with the oxide between them, and not of a bonded gate stack.", "check_against_measurements": "This method missed its check: for six elements, differences between mean shifts were 0.32 V off, where 0.25 was allowed and predicting no change gives 0.44. That supports a large change's direction, and not its size. The other quantities are unchecked. No measured shift was compared for Mo. No measured shift was compared for P.", "limits": "There is no silicon channel, gate metal or fixed charge, and the layer was put at the interface by hand. The potentials have no explicit long-range electrostatics. PET-MAD's energies favour large dipoles more than r²SCAN's do, so it probably exaggerates differences between layers. The slab's free faces can set its gap. The melt's height is fixed by an assumed volume for each oxide, which the added thickness mostly repeats.", "note": "This is one small glass. Its step scatters from glass to glass by 0.6 to 1.2 V, depending on the layer, so only the mean of many is a prediction. A state's shares are as the DFT code divides it among the atoms, and another division would give other shares.", "zero_of_the_shifts": "The blank only adds HfO₂ to HfO₂, which should shift nothing, yet its vacuum step lies 0.26 ± 0.05 V from that of the stack with no layer, for an unknown cause. So the zero of these shifts is unsure by about that much, and those from the blank were mostly more negative than the measured ones.", "threshold_shift_of_all_cells_V": {"mean": -0.335, "standard_error": 0.084, "cells": 124, "mean_from_the_stack_with_no_layer": -0.061}, "r2SCAN": {"vacuum_step_hafnia_less_silica_eV": -1.895, "slab_gap_eV": 2.435, "highest_filled_state_shares": {"O": 0.93, "Si": 0.0, "Hf": 0.02, "P": 0.05, "Mo": 0.01}, "lowest_empty_state_shares": {"O": 0.37, "Si": 0.0, "Hf": 0.05, "P": 0.0, "Mo": 0.58}, "threshold_shift_V": 1.011, "largest_force_left_eV_per_angstrom": 0.106, "dopants": {"Mo": {"effective_coordination_number": 3.87, "oxygen_bond_angstrom": 1.779, "share_of_its_oxygens_on_Si": 0.0, "share_of_its_oxygens_on_Hf": 0.67}, "P": {"effective_coordination_number": 3.87, "oxygen_bond_angstrom": 1.536, "share_of_its_oxygens_on_Si": 0.12, "share_of_its_oxygens_on_Hf": 0.69}}, "Si_O_Si_bridges": 47, "oxygens_on_one_Si": 2, "O_O_bonds": 0}, "structure_from_the_learned_potentials": {"cell_angstrom": [10.5, 10.5, 31.0], "elements": "O Si O O O O Si O O O Si O O Si O O Si Si Si O O Si O O O Si Si O Si O O O Si O O Si Si O O Si O Si O Si O O O O Si Si O O Si O O Si O O Si O O O O O O O Si O O O Si O O O Hf O O O O O Hf O O Hf O O Hf O O O Hf O O O Hf O O O Hf O Hf O O O O O O O O O O O Hf O O Hf Hf Hf O O Hf O O Hf Hf Hf Hf Hf Hf Hf O O O Hf Hf Hf O O O O O O Hf O P Mo O P O O P O O Mo O O Mo O P O O O O O O O O O O Mo O O O O", "tags": "010010001011001101110100101100110100100110001000000100100001011101101111112212221112112212212112212111222112122222112122222121222111111121111212111111111111111111111111111111", "positions_angstrom": [[7.891, 5.193, 6.611], [9.301, 1.91, 10.673], [6.822, 0.282, 8.341], [1.609, 0.13, 8.291], [1.886, 1.49, 10.56], [0.536, 1.276, 6.17], [8.693, 3.921, 7.275], [8.406, 7.182, 8.312], [3.533, 8.968, 12.234], [0.491, 7.145, 8.204], [8.867, 4.734, 10.367], [7.791, 1.806, 10.143], [2.058, 3.404, 5.661], [9.74, 7.282, 9.251], [9.75, 6.113, 10.391], [7.078, 8.932, 10.202], [4.563, 2.6, 8.549], [2.188, 8.377, 11.557], [3.485, 4.838, 11.969], [7.351, 5.073, 10.752], [5.439, 8.671, 8.044], [9.883, 9.547, 11.361], [3.94, 5.146, 5.522], [1.858, 6.798, 5.931], [2.963, 5.388, 10.507], [4.308, 0.776, 6.221], [6.07, 5.938, 11.184], [0.982, 9.447, 11.642], [6.03, 9.64, 9.194], [7.02, 7.79, 6.138], [6.062, 9.714, 12.474], [3.989, 1.014, 12.176], [7.302, 1.797, 8.607], [9.8, 8.762, 9.923], [4.41, 7.724, 5.776], [0.564, 7.515, 6.608], [7.146, 8.667, 11.816], [9.622, 7.086, 5.98], [4.414, 2.258, 5.472], [3.202, 2.094, 11.278], [9.6, 0.641, 11.617], [1.221, 1.483, 9.093], [6.127, 2.892, 8.647], [3.434, 6.524, 6.258], [5.689, 6.122, 14.638], [3.928, 3.719, 7.595], [5.436, 10.142, 5.863], [4.317, 1.161, 7.812], [8.194, 6.815, 6.732], [3.628, 3.622, 6.006], [8.135, 2.38, 7.323], [5.087, 4.926, 11.962], [0.884, 2.815, 6.59], [3.536, 6.479, 7.868], [10.139, 1.575, 9.327], [1.424, 10.497, 6.669], [8.848, 4.271, 8.836], [2.868, 0.084, 5.933], [5.616, 8.594, 6.427], [1.509, 7.215, 12.509], [0.703, 9.109, 6.351], [2.378, 7.547, 14.869], [2.857, 3.37, 12.191], [4.83, 10.141, 10.169], [10.112, 3.799, 6.502], [4.067, 2.652, 10.051], [3.579, 6.572, 9.521], [1.507, 2.741, 8.106], [5.163, 6.591, 9.963], [8.7, 8.857, 12.258], [4.634, 10.083, 11.794], [2.673, 7.842, 10.089], [0.378, 10.434, 18.94], [6.719, 6.3, 17.385], [10.106, 0.561, 23.998], [8.358, 9.944, 23.712], [2.42, 0.188, 15.474], [6.606, 9.622, 25.523], [8.357, 7.221, 23.519], [8.353, 1.971, 23.512], [3.005, 10.373, 19.841], [0.55, 6.303, 16.863], [7.539, 8.111, 14.972], [4.855, 8.475, 25.101], [10.035, 5.969, 21.658], [4.822, 0.965, 19.92], [1.354, 8.477, 25.104], [1.354, 4.698, 23.714], [6.619, 3.2, 21.371], [4.855, 9.946, 23.709], [8.354, 3.222, 25.098], [10.284, 4.087, 17.886], [8.356, 4.696, 23.712], [7.984, 6.299, 19.541], [8.37, 7.341, 21.428], [3.106, 1.93, 25.468], [3.11, 7.181, 25.476], [9.13, 8.51, 19.719], [6.605, 5.81, 24.003], [10.053, 8.55, 21.913], [10.401, 4.525, 15.918], [5.151, 3.561, 18.788], [4.853, 4.697, 23.713], [6.602, 7.182, 25.471], [6.604, 1.93, 25.466], [3.088, 6.531, 21.734], [6.733, 8.449, 18.67], [4.851, 7.222, 23.516], [1.584, 9.066, 20.605], [4.853, 1.971, 23.512], [10.102, 1.929, 25.471], [1.354, 9.946, 23.711], [3.105, 0.561, 23.997], [1.352, 7.224, 23.522], [8.053, 3.399, 19.18], [9.929, 4.651, 19.698], [8.356, 8.474, 25.102], [1.2, 7.284, 21.388], [3.104, 9.623, 25.524], [1.352, 1.974, 23.514], [4.854, 3.222, 25.098], [10.107, 9.621, 25.527], [10.102, 7.179, 25.48], [8.196, 2.066, 21.402], [10.104, 5.812, 24.006], [1.398, 2.408, 21.399], [1.353, 3.224, 25.1], [6.607, 0.559, 23.996], [3.104, 5.812, 24.005], [3.061, 8.977, 16.381], [9.842, 3.193, 21.157], [2.068, 1.749, 19.634], [6.522, 0.684, 21.883], [2.987, 3.572, 19.073], [5.014, 7.268, 21.394], [4.921, 2.196, 21.492], [6.604, 4.37, 25.526], [6.657, 6.139, 21.964], [0.773, 5.639, 14.316], [1.319, 4.118, 20.177], [0.74, 6.496, 19.374], [10.104, 4.369, 25.528], [6.32, 10.037, 20.047], [3.103, 4.37, 25.528], [1.527, 6.46, 18.0], [6.29, 7.255, 15.713], [4.476, 9.023, 20.511], [7.885, 3.781, 15.1], [9.14, 2.928, 15.384], [7.117, 3.613, 13.878], [1.904, 6.519, 13.856], [8.47, 5.192, 15.482], [6.784, 8.583, 21.374], [2.686, 2.006, 15.683], [2.277, 7.77, 17.838], [3.123, 2.488, 17.346], [10.046, 9.895, 20.326], [3.389, 10.074, 17.96], [6.737, 6.91, 18.801], [6.622, 7.166, 12.084], [1.31, 3.085, 15.324], [9.509, 3.456, 11.189], [6.886, 3.439, 16.407], [3.993, 2.441, 14.731], [4.92, 8.444, 16.055], [6.686, 1.208, 18.217], [3.094, 5.641, 13.353], [2.558, 5.309, 18.085], [8.34, 0.41, 20.17], [6.689, 2.928, 18.136], [10.352, 0.78, 21.756], [3.009, 0.923, 21.887], [5.464, 6.479, 19.547], [3.448, 3.462, 21.094]]}, "structure_after_r2SCAN": {"cell_angstrom": [10.5, 10.5, 31.0], "elements": "O Si O O O O Si O O O Si O O Si O O Si Si Si O O Si O O O Si Si O Si O O O Si O O Si Si O O Si O Si O Si O O O O Si Si O O Si O O Si O O Si O O O O O O O Si O O O Si O O O Hf O O O O O Hf O O Hf O O Hf O O O Hf O O O Hf O O O Hf O Hf O O O O O O O O O O O Hf O O Hf Hf Hf O O Hf O O Hf Hf Hf Hf Hf Hf Hf O O O Hf Hf Hf O O O O O O Hf O P Mo O P O O P O O Mo O O Mo O P O O O O O O O O O O Mo O O O O", "tags": "010010001011001101110100101100110100100110001000000100100001011101101111112212221112112212212112212111222112122222112122222121222111111121111212111111111111111111111111111111", "positions_angstrom": [[7.891, 5.193, 6.611], [9.303, 1.899, 10.676], [6.822, 0.282, 8.341], [1.609, 0.13, 8.291], [1.866, 1.489, 10.569], [0.536, 1.276, 6.17], [8.693, 3.921, 7.275], [8.406, 7.182, 8.312], [3.539, 8.904, 12.225], [0.491, 7.145, 8.204], [8.922, 4.733, 10.362], [7.794, 1.809, 10.143], [2.058, 3.404, 5.661], [9.74, 7.282, 9.251], [9.806, 6.109, 10.379], [7.075, 8.924, 10.201], [4.563, 2.6, 8.549], [2.185, 8.312, 11.563], [3.582, 4.77, 11.892], [7.42, 5.118, 10.743], [5.439, 8.671, 8.044], [9.88, 9.525, 11.37], [3.94, 5.146, 5.522], [1.858, 6.798, 5.931], [3.014, 5.319, 10.455], [4.308, 0.776, 6.221], [6.107, 5.93, 11.147], [0.973, 9.371, 11.672], [6.03, 9.64, 9.194], [7.02, 7.79, 6.138], [6.05, 9.696, 12.477], [3.949, 0.955, 12.172], [7.302, 1.797, 8.607], [9.788, 8.76, 9.925], [4.41, 7.724, 5.776], [0.564, 7.515, 6.608], [7.132, 8.659, 11.809], [9.622, 7.086, 5.98], [4.414, 2.258, 5.472], [3.197, 2.056, 11.275], [9.616, 0.62, 11.607], [1.221, 1.483, 9.093], [6.127, 2.892, 8.647], [3.434, 6.524, 6.258], [6.225, 5.457, 14.475], [3.928, 3.719, 7.595], [5.436, 10.142, 5.863], [4.317, 1.161, 7.812], [8.194, 6.815, 6.732], [3.628, 3.622, 6.006], [8.135, 2.38, 7.323], [5.182, 4.816, 11.854], [0.884, 2.815, 6.59], [3.536, 6.479, 7.868], [10.137, 1.571, 9.323], [1.424, 10.497, 6.669], [8.848, 4.271, 8.836], [2.868, 0.084, 5.933], [5.616, 8.594, 6.427], [1.538, 7.127, 12.511], [0.703, 9.109, 6.351], [2.479, 7.386, 14.838], [2.91, 3.339, 12.204], [4.82, 10.116, 10.169], [10.112, 3.799, 6.502], [4.068, 2.611, 10.053], [3.594, 6.546, 9.506], [1.507, 2.741, 8.106], [5.178, 6.59, 9.952], [8.682, 8.844, 12.259], [4.619, 10.038, 11.788], [2.664, 7.785, 10.093], [0.995, 9.82, 18.795], [7.26, 5.687, 17.232], [10.732, -0.051, 23.851], [8.985, 9.333, 23.564], [3.155, -0.169, 15.321], [7.233, 9.011, 25.376], [8.983, 6.609, 23.372], [8.98, 1.359, 23.365], [3.631, 9.771, 19.729], [1.399, 5.618, 16.734], [8.033, 7.462, 14.849], [5.482, 7.863, 24.953], [10.657, 5.375, 21.484], [5.452, 0.345, 19.808], [1.981, 7.865, 24.957], [1.981, 4.086, 23.567], [7.267, 2.609, 21.377], [5.481, 9.334, 23.562], [8.981, 2.61, 24.951], [10.656, 3.639, 17.739], [8.982, 4.084, 23.565], [8.576, 5.668, 19.379], [8.976, 6.731, 21.276], [3.733, 1.318, 25.32], [3.736, 6.569, 25.329], [9.767, 7.874, 19.549], [7.232, 5.198, 23.856], [10.663, 7.948, 21.779], [10.912, 4.037, 15.784], [5.865, 2.834, 18.836], [5.479, 4.086, 23.566], [7.228, 6.57, 25.324], [7.231, 1.318, 25.319], [3.708, 5.928, 21.599], [7.336, 7.816, 18.536], [5.478, 6.61, 23.369], [2.202, 8.475, 20.491], [5.479, 1.36, 23.365], [10.728, 1.317, 25.324], [1.981, 9.335, 23.564], [3.731, -0.051, 23.85], [1.978, 6.612, 23.374], [8.704, 2.569, 19.213], [10.554, 4.056, 19.622], [8.983, 7.862, 24.955], [1.83, 6.694, 21.243], [3.73, 9.011, 25.377], [1.978, 1.362, 23.367], [5.48, 2.61, 24.951], [10.733, 9.009, 25.38], [10.729, 6.567, 25.333], [8.847, 1.464, 21.245], [10.731, 5.2, 23.859], [2.026, 1.797, 21.26], [1.98, 2.612, 24.953], [7.233, -0.053, 23.849], [3.73, 5.2, 23.858], [3.599, 8.526, 16.251], [10.5, 2.613, 21.115], [2.712, 1.142, 19.49], [7.145, 0.085, 21.731], [3.667, 2.955, 18.976], [5.632, 6.658, 21.247], [5.58, 1.61, 21.355], [7.231, 3.758, 25.378], [7.284, 5.538, 21.816], [1.001, 5.368, 14.194], [1.926, 3.465, 19.955], [1.429, 5.899, 19.244], [10.731, 3.758, 25.381], [6.942, 9.425, 19.905], [3.73, 3.758, 25.38], [2.294, 5.865, 17.916], [6.775, 6.605, 15.561], [5.104, 8.4, 20.354], [8.454, 3.097, 14.983], [9.764, 2.325, 15.215], [7.593, 2.806, 13.848], [2.035, 6.383, 13.792], [8.947, 4.555, 15.278], [7.406, 7.972, 21.238], [3.356, 1.638, 15.536], [2.991, 7.2, 17.741], [3.895, 1.977, 17.206], [10.665, 9.265, 20.177], [3.996, 9.562, 17.831], [7.325, 6.281, 18.653], [6.585, 7.163, 12.09], [1.926, 2.712, 15.314], [9.541, 3.447, 11.182], [7.574, 2.783, 16.402], [4.597, 2.179, 14.554], [5.367, 7.782, 15.85], [7.294, 0.471, 18.082], [3.302, 5.663, 13.245], [3.348, 4.748, 18.08], [8.966, -0.233, 20.052], [7.357, 2.193, 18.088], [10.975, 0.162, 21.6], [3.629, 0.293, 21.747], [6.064, 5.847, 19.413], [4.035, 2.837, 21.017]]}, "run_times": ["melt and quench of 2 cells with the learned potential PET-MAD, 64 runs (174 atoms): 2,265 to 5,448 s each on 4 vCPUs (AMD EPYC, Intel Xeon).", "r²SCAN relaxation, 127 runs (174 atoms): 117 to 1,138 s each on 16 vCPUs (AMD EPYC, Intel Xeon).", "HSE06 single point, 4 runs (174 atoms): 547 to 857 s each on 16 vCPUs (AMD EPYC)."]}